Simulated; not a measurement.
{"title": "Selective deposition: WF₆ [tungsten hexafluoride] on a layer of the inhibitor AcOH [acetic acid] on amorphous Al₂O₃ with 7.2 OH per nm²", "layer": {"each_molecule_binds_by": "AcOH + OH* → C₂H₃O₂* + H₂O", "molecules_in_the_full_cell": 6, "molecules_per_nm2": 5.4, "note": "The layer is taken as given here, whether or not it would form and last at a process's temperature."}, "notation": "A star marks what is bound to the surface, and an inhibitor's group is written as its formula in square brackets.", "series": [{"series": "Selective deposition: WF₆ [tungsten hexafluoride] on a layer of AcOH [acetic acid] on each surface", "what_changes": "the surface"}, {"series": "Selective deposition: each precursor on a layer of AcOH [acetic acid] on amorphous Al₂O₃ with 7.2 OH per nm²", "what_changes": "the precursor"}, {"series": "Selective deposition: WF₆ [tungsten hexafluoride] on a layer of each inhibitor on amorphous Al₂O₃ with 7.2 OH per nm²", "what_changes": "the inhibitor"}], "method": {"slab": "The slab was cut from a glass that the learned potential PET-MAD-S 1.6 quenched from the melt, and that r²SCAN+rVV10 relaxed to zero stress. Its lower part is held, and carries three split water molecules. That potential placed the water, and annealed the slab, and r²SCAN+rVV10 then chose among several forms. Learned potentials proposed the layer's packing. For this record DFT relaxed all but the 52 held atoms of the slab's 141 (Al₃₆C₁₂H₂₆O₆₇), in a periodic cell of 10.36 by 10.70 Å at 90° (1.11 nm²) that is 30 Å high. Those atoms and that height are the full layer's.", "dft": "Plane-wave PAW DFT, with a cutoff of 570 eV (around which the plane waves fade out), the Γ point alone, Gaussian smearing of 0.01 eV and a dipole correction. Each gas is one molecule in a box, at the same cutoff. Structures were converged on r²SCAN+rVV10's own forces, to 0.05 eV/Å, or at worst 0.1, unless a doubt says otherwise, by our optimiser, in which a learned potential only chooses the next point. Each energy is then a single point with a search for lower electronic states, magnetic ones included. The values in HSE06-D3(BJ), optB88-vdW, rev-vdW-DF2 and ωB97M-V are such single points on r²SCAN+rVV10's structures, and not those methods' own minima or saddles.", "search": "The structures were proposed by the potential PET-MAD (PET-MAD-S 1.6, learned from r²SCAN without spin), with D3(BJ) added. For binding, the whole precursor was dropped on the layer from up to 32 starts, and the lowest were briefly annealed with the layer. A reaction's own start counts as bound too, unless the potential's way in to it has a hump that would hinder it. A lower start behind such a hump is noted, or listed as a reaction if it binds by over 1.8 eV. Each search's energies count from the lowest, in DFT, of a few forms of the layer alone, among them any lower one that it had itself made. These reactions were searched, unless a note says otherwise: the sort that is fastest on the clean face and up to two others, at the roomiest places that the layer leaves, and the likeliest of a few sorts of attack on the inhibitor. For each, the precursor was lowered into the layer from up to 32 starts, held with its bonds half made, and annealed. The lowest structures were climbed to saddles, or scanned along those bonds. Where the top was low, the precursor was also drawn back out by stages, to look for a higher point on its way in. DFT then converged the best path's top and its products, but didn't follow the path between them. A saddle has a negative curvature in DFT along the reacting bonds, and may have soft unstable motions besides. Where none was reached, the top is a structure that springs held, without the springs' energy, which can lie above or below the true saddle. Where the way in has a top too, the values are for the one whose free energy at 500 K is estimated to be higher, and each rate takes whichever is higher by its own method and temperature. A second learned potential also annealed some of the best structures, and its structure is used where DFT found that clearly lower. A lower pose or path, or another reaction altogether, may exist.", "states": "All of these are r²SCAN+rVV10's, unless a key names another method. An atom's number is its place in the cell, and a bonded neighbour is any atom within about 1.3 times the sum of the covalent radii, which at a saddle can be a mere contact. Energies count from the surface before the step, with any arriving gas far away. A slab's gap and edges are those of the whole thin slab at its k-points, surface states and underside included, so they aren't the material's own. The dipole is the whole cell's, and is positive where its positive end is on top. The room above a site is the mean distance to the inhibitors' nearest heavy atom from points 1.5, 3 and 4.5 Å above it, each counted up to 6 Å. Positions are those of the precursor and the atoms that hold it, with the vacuum along +z.", "rates": "Rates are by transition-state theory, from each named method's energies on r²SCAN+rVV10's structures, with a value for each temperature. The spread is the range of the methods' logarithms. rev-vdW-DF2 and optB88-vdW are close kin, so their agreement shows little. Gases are ideal, with their translation, rigid rotation, symmetry number and spin. Vibrations from the clean face are r²SCAN+rVV10's harmonic ones for the same sort of state without the inhibitor, so they leave out any entropy that crowding takes. Estimated vibrations come from a rule of ours, which turns a gas's rigid motions into soft vibrations and is fitted to calculated ones, so their prefactors are only typical ones. On 919 calculated states, most of them outside that fit, it misses the free energy's thermal part by 12% on average (about 13-fold in a rate at 280 °C), and by far more with bulky ligands, so it's shifted to match a like calculated state where there is one. Every site is taken to cover 0.2 nm², to match the calculated one, to ignore its neighbours and to trap each molecule that strikes it while it's empty. Desorption follows from that by detailed balance. “At once” marks a constant over kT/h, about 10¹³ s⁻¹, where this theory fails and no spread is given. A reaction's rate is how fast an unreacted site is converted for good, if that were its only reaction. A product can fall back until its by-product leaves, or until a further step uses it up, which is assumed to take a second. Only the time that a site spends unreacted is counted, so a rate can exceed that step's. The rate includes the wait for a molecule, so it can't exceed the collisions, and methods that all reach that limit may still differ on the barrier. Tunnelling, other conformers and a weakly bound molecule's free gliding are left out, so the spread isn't the whole error. These are single steps on an ideal face, and not rates of growth."}, "known_errors": ["This method's transition states missed our check against measurements: r²SCAN+rVV10 put 18 of 19, mostly of small molecules on silicon and metals, lower against the gas than experiments do, and was off by 0.38 eV on average (76% of their mean size, or 3.7 decades in a rate at 250 °C), and rev-vdW-DF2 by 0.30 eV (59%). A second check judged r²SCAN+rVV10's mean errors by pass marks that we fixed beforehand. Its measurements are mostly of small molecules, and its desorptions mostly of weakly bound ones, near 200 K. The 55 free-energy barriers to desorption from metals were 22% off, mostly too high, which passes, but is no better than guessing one value for all (rev-vdW-DF2 was 30% off, mostly too low, and misses). Without Au and Ag r²SCAN+rVV10's error is 32%, which would miss. The 31 on bare oxides and graphite were 18% off, which passes (rev-vdW-DF2 was 29% off, and misses). The 20 prefactors of desorption were 1.5 decades off, mostly too high, which only just passes, but is no better than guessing one value for all. The 16 free-energy barriers to a first reaction on metals were 26% off, mostly too low, which misses (rev-vdW-DF2 was 26% off, mostly too low, and misses). The 14 free-energy barriers to a layer's decomposition on metals were 51% off, mostly too high, which misses, and is no better than guessing one value for all (rev-vdW-DF2 was 50% off, and misses). The worst was four times too high, in a perfect layer that left its fragments no free site, and 3 more layers gave no value. The 10 chances that a precursor reacts at a collision were 4.2 decades off, too high in 8, which misses, and is no better than guessing one value for all (rev-vdW-DF2 was 4.0 decades off, too high in 8, and misses). About half of those references are our estimates from the dose that saturates a face, whereas the calculation is for its best site. The 12 chances that H₂ or CH₄ reacts at a collision with a metal were 1.6 decades off, too high in 12, which passes (rev-vdW-DF2 was 1.0 decades off, too high in 10, and passes). The 43 full layers' densities were 27% off, which misses. On metals the outcome was right for 42 of 43 molecules that react on heating, and 18 of 27 that leave whole, which misses. Another 5 of its slowest cases hadn't ended. No rate was checked for a precursor of Mo, Ru or Hf, on a native oxide, or for any precursor on a layer.", "The layer is one packing in a small periodic cell, on an ideal slab, and a missing molecule repeats in every cell. A real layer has a range of gaps, and boundaries and dirt, and can spread aside to make room. A co-reactant can also change it, as by hydrolysing a silane's remaining ligands. So these numbers don't say whether a real film grows. No barrier in a layer has been checked against a measurement.", "Forty cases on layers were searched again, from another seed and with twice the effort. In r²SCAN+rVV10, 76 bound states moved by 0.06 eV on average (5% of the binding), and three were lower by 0.2 to 0.9 eV. 126 reactions' tops moved by 0.15 eV (13% of their mean distance from the gas's level): 12 were lower by 0.2 to 1.3 eV, and 14 higher by 0.2 to 1.0. So the fastest rate at 250 °C moved over a hundredfold on 17 of 75 faces. Both searches share their potentials and their rules for sites, and can miss the same path.", "Outside the rates, energies are electronic ones, extrapolated to no smearing, with no zero-point, thermal or entropy terms and no spin–orbit coupling. They hold for this slab and coverage, and the slab's size wasn't varied for this case.", "These are calculated steps on ideal slabs, and no forecast of whether or where a film grows, even where the methods agree. A rule that we built on such steps called 22 of 50 published cases of selective deposition rightly (44%), where always saying “no selectivity” gets 25.", "The Al₂O₃ slab isn't in its lowest form. The values here count from the slab as it was prepared, unless they say otherwise."], "doubts": ["This is one patch of 1.1 nm² of one glass, whose sites differ from each other and from other patches'."], "on_the_full_layer": {"the_layer_alone": {"room_above_the_roomiest_site_Å": 2.9, "gap_eV": {"r²SCAN+rVV10": 4.34, "HSE06-D3(BJ)": 5.64}, "band_edges_from_the_vacuum_eV": {"r²SCAN+rVV10": {"highest_filled": -5.87, "lowest_empty": -1.53}, "HSE06-D3(BJ)": {"highest_filled": -6.76, "lowest_empty": -1.12}}, "dipole_e_Å": 0.2}, "binding": {"value": {"quantity": "adsorption energy of the whole precursor, which is negative where it binds", "eV": {"r²SCAN+rVV10": -0.56, "HSE06-D3(BJ)": -0.46, "optB88-vdW": -0.45, "rev-vdW-DF2": -0.28, "ωB97M-V": -0.5}, "agreement": "The slab's 5 methods with dispersion agree on the sign, and span 0.28 eV, or 50% of r²SCAN+rVV10's value."}, "held_by": "bonding of its W to an inhibitor's O", "shortest_distances_Å": {"its W to an inhibitor's O": 2.22}, "height_of_its_W_above_the_undisturbed_layer's_highest_heavy_atom_Å": 1.4, "bader_charge_of_the_bound_molecule_e": -0.18, "notes_on_the_results": {"doubts": ["The search met a form of the layer that lies 0.28 eV below the one that it was given, and its energies count from that."]}}, "reactions": [{"sort": "exchange of its F with the face's O–H", "equation": "O–H* + WF₆ → O–WF₅* + HF", "outcome": "DFT converged a saddle. On the way in between the inhibitors, the potential found no hump that lay above both its own top of the reaction and a level 1.1 eV under the gas.", "doubts": ["Some of these results are doubtful; see the notes after them."], "values": [{"quantity": "energy of the saddle, from the layer and the gas apart", "eV": {"r²SCAN+rVV10": 1.91, "HSE06-D3(BJ)": 2.3, "optB88-vdW": 2.05, "rev-vdW-DF2": 2.28, "ωB97M-V": 2.08}, "agreement": "The slab's 5 methods with dispersion agree on the sign, and span 0.39 eV, or 20% of r²SCAN+rVV10's value."}, {"quantity": "barrier, from the bound precursor to the saddle", "eV": {"r²SCAN+rVV10": 2.47, "HSE06-D3(BJ)": 2.76, "optB88-vdW": 2.5, "rev-vdW-DF2": 2.56, "ωB97M-V": 2.58}, "agreement": "The slab's 5 methods with dispersion span 0.29 eV, or 12% of r²SCAN+rVV10's value."}, {"quantity": "that top less the same reaction's on the clean face, each from its own reactants apart, in its own cell and at its own best site, which needn't be the same one", "eV": {"r²SCAN+rVV10": 2.54, "HSE06-D3(BJ)": 2.87, "optB88-vdW": 2.55, "rev-vdW-DF2": 2.61, "ωB97M-V": 2.62}, "agreement": "The slab's 5 methods with dispersion agree on the sign, and span 0.33 eV, or 13% of r²SCAN+rVV10's value."}, {"quantity": "reaction energy with its last product in the gas, from the layer and the gas apart", "eV": {"r²SCAN+rVV10": 1.2, "HSE06-D3(BJ)": 1.22, "optB88-vdW": 1.2, "rev-vdW-DF2": 1.41, "ωB97M-V": 1.18}, "agreement": "The slab's 5 methods with dispersion agree on the sign, and span 0.23 eV, or 19% of r²SCAN+rVV10's value."}], "states": [{"state": "the reaction's top", "energy_eV": 1.91, "lengths_Å": {"H98–F144": 1.1, "W142–O71": 1.92, "O71–H98": 1.31, "W142–F144": 2.16}, "height_of_its_W_above_the_undisturbed_layer's_highest_heavy_atom_Å": -1.0, "other_changes_among_the_surface's_own_bonds": "O71–Al86 parted", "bonded_neighbours_Å": {"O71": "Al87 1.89, W142 1.92", "H98": "F144 1.10", "W142": "F143 1.85, F145 1.85, F146 1.87, F148 1.87, F147 1.90, F144 2.16, O71 1.92", "F144": "H98 1.10, W142 2.16"}, "bader_charges_e": {"O71": -1.27, "H98": 0.7, "W142": 3.39, "F144": -0.71}, "gap_eV": {"r²SCAN+rVV10": 2.23, "HSE06-D3(BJ)": 3.42}, "dipole_e_Å": -0.09}, {"state": "the surface without what leaves", "energy_eV": 1.2, "lengths_Å": {"W142–O71": 1.78}, "height_of_its_W_above_the_undisturbed_layer's_highest_heavy_atom_Å": -1.1, "other_changes_among_the_surface's_own_bonds": "O71–Al86 parted", "bonded_neighbours_Å": {"O71": "W142 1.78, Al87 1.91", "W142": "O71 1.78, F145 1.84, F143 1.85, F146 1.85, F147 1.90, F148 1.91"}, "bader_charges_e": {"O71": -1.14, "W142": 3.39}, "gap_eV": {"r²SCAN+rVV10": 1.98, "HSE06-D3(BJ)": 3.21}, "dipole_e_Å": -0.02}], "notes_on_the_results": {"doubts": ["Its saddle wasn't followed down to the reactants and the products.", "In the learned potential its products didn't keep the equation's bonds while they lay together on the surface, so only their energy apart is given.", "The search met a form of the layer that lies 0.28 eV below the one that it was given, and its energies count from that."]}}, {"sort": "scission of its W–F bond", "equation": "WF₆ → WF₅* + F*"}, {"sort": "an attack at the O that anchors the inhibitor, with a ligand going to the face's Al", "equation": "[C₂H₃O₂]* + WF₆ → F* + [C₂H₃O₂]WF₅*", "outcome": "DFT converged a saddle. On the way in between the inhibitors, the potential found no hump that lay above both its own top of the reaction and a level 1.1 eV under the gas.", "doubts": ["Some of these results are doubtful; see the notes after them."], "values": [{"quantity": "energy of the saddle, from the layer and the gas apart", "eV": {"r²SCAN+rVV10": 0.79, "HSE06-D3(BJ)": 1.12, "optB88-vdW": 0.87, "rev-vdW-DF2": 1.18, "ωB97M-V": 0.88}, "agreement": "The slab's 5 methods with dispersion agree on the sign, and span 0.39 eV, or 49% of r²SCAN+rVV10's value."}, {"quantity": "barrier, from the bound precursor to the saddle", "eV": {"r²SCAN+rVV10": 1.35, "HSE06-D3(BJ)": 1.57, "optB88-vdW": 1.31, "rev-vdW-DF2": 1.46, "ωB97M-V": 1.38}, "agreement": "The slab's 5 methods with dispersion span 0.26 eV, or 19% of r²SCAN+rVV10's value."}, {"quantity": "reaction energy with all the products on the surface, from the layer and the gas apart", "eV": {"r²SCAN+rVV10": 0.02, "HSE06-D3(BJ)": 0.28, "optB88-vdW": 0.14, "rev-vdW-DF2": 0.43, "ωB97M-V": 0.1}, "agreement": "The slab's 5 methods with dispersion agree on the sign, and span 0.41 eV."}], "states": [{"state": "the reaction's top", "energy_eV": 0.79, "lengths_Å": {"W142–O109": 1.98, "F143–Al73": 1.83, "W142–F143": 2.35, "O109–Al73": 3.4}, "height_of_its_W_above_the_undisturbed_layer's_highest_heavy_atom_Å": -1.0, "other_changes_among_the_surface's_own_bonds": "Al63–O77 parted", "bonded_neighbours_Å": {"Al73": "O76 1.82, O78 1.86, O130 1.88, O57 1.92, F143 1.83", "O109": "C108 1.30, W142 1.98", "W142": "F145 1.83, F147 1.85, F144 1.86, F146 1.86, F148 1.87, F143 2.35, O109 1.98", "F143": "Al73 1.83, W142 2.35"}, "bader_charges_e": {"Al73": 2.6, "O109": -1.18, "W142": 3.44, "F143": -0.83}, "gap_eV": {"r²SCAN+rVV10": 1.91, "HSE06-D3(BJ)": 3.06}, "dipole_e_Å": -0.13}, {"state": "the products on the surface", "energy_eV": 0.02, "lengths_Å": {"W142–O109": 2.02, "F143–Al73": 1.69, "W142–F143": 3.94, "O109–Al73": 3.66}, "height_of_its_W_above_the_undisturbed_layer's_highest_heavy_atom_Å": -0.8, "bonded_neighbours_Å": {"Al73": "F143 1.69, O57 1.83, O76 1.85, O78 1.88, O130 2.15", "O109": "C108 1.30, W142 2.02", "W142": "F145 1.85, F146 1.86, F147 1.86, F148 1.87, F144 1.89, O109 2.02, O103 2.09", "F143": "Al73 1.69"}, "bader_charges_e": {"Al73": 2.6, "O109": -1.18, "W142": 3.42, "F143": -0.87}, "gap_eV": {"r²SCAN+rVV10": 2.09, "HSE06-D3(BJ)": 3.21}, "dipole_e_Å": -0.02}], "positions_Å": {"the reaction's top": "O57 2.91 8.65 13.08; Al73 3.69 8.32 14.80; O76 3.31 6.55 14.68; O78 5.47 7.81 14.62; C108 0.72 7.64 16.86; O109 1.65 6.74 17.00; O130 3.51 10.18 15.08; W142 3.16 6.48 18.25; F143 3.63 8.09 16.61; F144 3.81 5.12 19.33; F145 3.95 5.53 16.90; F146 1.74 6.10 19.39; F147 4.86 7.13 18.61; F148 2.82 8.16 18.99"}, "notes_on_the_results": {"doubts": ["Its saddle wasn't followed down to the reactants and the products.", "The search met a form of the layer that lies 0.28 eV below the one that it was given, and its energies count from that.", "Bonds that the equation doesn't show have changed in the reaction's top (Al82–O130 parted), and its energy includes that."]}}], "rates": {"celsius": [250, 400, 550], "gas_pressure_Pa": 10, "log10_collisions_with_a_site_per_second": [4.1, 4.1, 4.0], "the_whole_molecule": {"vibrations": "estimated", "entropy_of_adsorption_J_per_mol_K_at_400_C_and_1_bar": -188, "desorption": {"log10_rate_constant_per_second": {"r²SCAN+rVV10": ["at once", "at once", "at once"], "rev-vdW-DF2": ["at once", "at once", "at once"], "optB88-vdW": ["at once", "at once", "at once"], "HSE06-D3(BJ)": ["at once", "at once", "at once"], "ωB97M-V": ["at once", "at once", "at once"]}}, "log10_share_of_sites_taken_if_it_did_not_react": {"r²SCAN+rVV10": [-8.9, -10.0, -10.7], "rev-vdW-DF2": [-11.7, -12.1, -12.4], "optB88-vdW": [-10.0, -10.9, -11.4], "HSE06-D3(BJ)": [-9.9, -10.8, -11.3], "ωB97M-V": [-9.5, -10.5, -11.1], "spread": [2.8, 2.1, 1.7]}}, "reactions": [{"equation": "O–H* + WF₆ → O–WF₅* + HF", "vibrations": "from the clean face and estimated", "over_its_transition_state_from_the_bound_molecule": {"log10_prefactor_per_second_at_400_C": 13.3, "arrhenius_activation_energy_eV_at_400_C": {"r²SCAN+rVV10": 2.47, "rev-vdW-DF2": 2.57, "optB88-vdW": 2.5, "HSE06-D3(BJ)": 2.76, "ωB97M-V": 2.59}, "log10_rate_constant_per_second": {"r²SCAN+rVV10": [-10.5, -5.2, -1.9], "rev-vdW-DF2": [-11.4, -5.9, -2.4], "optB88-vdW": [-10.8, -5.5, -2.0], "HSE06-D3(BJ)": [-13.3, -7.4, -3.6], "ωB97M-V": [-11.7, -6.1, -2.6], "spread": [2.8, 2.2, 1.7]}}, "log10_chance_that_a_colliding_molecule_reacts_before_it_leaves": {"r²SCAN+rVV10": [-23.6, -19.4, -16.6], "rev-vdW-DF2": [-27.2, -22.2, -18.9], "optB88-vdW": [-25.0, -20.4, -17.5], "HSE06-D3(BJ)": [-27.4, -22.3, -19.0], "ωB97M-V": [-25.3, -20.7, -17.7], "spread": [3.8, 2.9, 2.4]}, "log10_rate_per_site_per_second_if_it_were_the_only_reaction": {"r²SCAN+rVV10": [-19.5, -15.3, -12.6], "rev-vdW-DF2": [-23.1, -18.1, -14.9], "optB88-vdW": [-20.8, -16.3, -13.5], "HSE06-D3(BJ)": [-23.2, -18.2, -15.0], "ωB97M-V": [-21.2, -16.6, -13.7], "spread": [3.7, 2.9, 2.4]}}, {"equation": "WF₆ → WF₅* + F*"}, {"equation": "[C₂H₃O₂]* + WF₆ → F* + [C₂H₃O₂]WF₅*, where the inhibitor's group is in square brackets", "note": "By r²SCAN+rVV10 at 250 °C its product mostly falls back, so its rate rests on the assumed further step, and would be higher if that is quicker.", "vibrations": "estimated", "over_its_transition_state_from_the_bound_molecule": {"log10_prefactor_per_second_at_400_C": 13.3, "arrhenius_activation_energy_eV_at_400_C": {"r²SCAN+rVV10": 1.41, "rev-vdW-DF2": 1.52, "optB88-vdW": 1.37, "HSE06-D3(BJ)": 1.63, "ωB97M-V": 1.44}, "log10_rate_constant_per_second": {"r²SCAN+rVV10": [-0.3, 2.7, 4.6], "rev-vdW-DF2": [-1.3, 1.9, 4.0], "optB88-vdW": [0.1, 3.0, 4.9], "HSE06-D3(BJ)": [-2.5, 1.0, 3.3], "ωB97M-V": [-0.6, 2.5, 4.5], "spread": [2.6, 2.0, 1.6]}}, "log10_reverse_rate_constant_per_second": {"r²SCAN+rVV10": [5.3, 6.9, 7.9], "rev-vdW-DF2": [5.5, 7.1, 8.1], "optB88-vdW": [5.7, 7.2, 8.2], "HSE06-D3(BJ)": [4.7, 6.4, 7.5], "ωB97M-V": [5.2, 6.8, 7.8], "spread": [1.0, 0.8, 0.7]}, "log10_rate_of_first_reaching_its_product_per_site_per_second": {"r²SCAN+rVV10": [-9.2, -7.3, -6.1], "rev-vdW-DF2": [-13.0, -10.3, -8.5], "optB88-vdW": [-10.0, -7.9, -6.6], "HSE06-D3(BJ)": [-12.4, -9.8, -8.1], "ωB97M-V": [-10.1, -8.0, -6.6], "spread": [3.8, 3.0, 2.4]}, "log10_rate_per_site_per_second_if_it_were_the_only_reaction": {"r²SCAN+rVV10": [-14.5, -14.2, -14.0], "rev-vdW-DF2": [-18.5, -17.3, -16.5], "optB88-vdW": [-15.7, -15.1, -14.7], "HSE06-D3(BJ)": [-17.0, -16.2, -15.6], "ωB97M-V": [-15.3, -14.8, -14.5], "spread": [4.0, 3.1, 2.5]}}]}}, "on_the_layer_with_one_molecule_missing": {"the_layer_alone": {"room_above_the_roomiest_site_Å": 3.0, "gap_eV": {"r²SCAN+rVV10": 4.68, "HSE06-D3(BJ)": 5.75}, "band_edges_from_the_vacuum_eV": {"r²SCAN+rVV10": {"highest_filled": -5.97, "lowest_empty": -1.29}, "HSE06-D3(BJ)": {"highest_filled": -6.79, "lowest_empty": -1.04}}, "dipole_e_Å": 0.28}, "binding": {"value": {"quantity": "adsorption energy of the whole precursor, which is negative where it binds", "eV": {"r²SCAN+rVV10": -0.55, "HSE06-D3(BJ)": -0.58, "optB88-vdW": -0.66, "rev-vdW-DF2": -0.38, "ωB97M-V": -0.56}, "agreement": "The slab's 5 methods with dispersion agree on the sign, and span 0.28 eV, or 51% of r²SCAN+rVV10's value."}, "held_by": "no bond or hydrogen bond, going by distances", "shortest_distances_Å": {"its F to the face's Al": 3.01}, "height_of_its_W_above_the_undisturbed_layer's_highest_heavy_atom_Å": -1.5, "bader_charge_of_the_bound_molecule_e": -0.05, "notes_on_the_results": {"doubts": ["The search met a form of the layer that lies 0.39 eV below the one that it was given, and its energies count from that."]}}, "reactions": [{"sort": "exchange of its F with the face's O–H", "equation": "O–H* + WF₆ → O–WF₅* + HF"}, {"sort": "scission of its W–F bond", "equation": "WF₆ → WF₅* + F*"}, {"sort": "an attack at the O that anchors the inhibitor, with a ligand going to the face's Al", "equation": "[C₂H₃O₂]* + WF₆ → F* + [C₂H₃O₂]WF₅*", "outcome": "DFT converged a saddle, which in the learned potential leads from the whole precursor to the products. On the way in between the inhibitors, the potential found no hump that lay above both its own top of the reaction and a level 1.1 eV under the gas.", "values": [{"quantity": "energy of the saddle, from the layer and the gas apart", "eV": {"r²SCAN+rVV10": 0.08, "HSE06-D3(BJ)": 0.22, "optB88-vdW": 0.07, "rev-vdW-DF2": 0.33, "ωB97M-V": 0.12}, "agreement": "The slab's 5 methods with dispersion agree on the sign, and span 0.26 eV, about a value near zero."}, {"quantity": "barrier, from the bound precursor to the saddle", "eV": {"r²SCAN+rVV10": 0.63, "HSE06-D3(BJ)": 0.8, "optB88-vdW": 0.73, "rev-vdW-DF2": 0.71, "ωB97M-V": 0.69}, "agreement": "The slab's 5 methods with dispersion span 0.17 eV, or 27% of r²SCAN+rVV10's value."}, {"quantity": "reaction energy with all the products on the surface, from the layer and the gas apart", "eV": {"r²SCAN+rVV10": -0.11, "HSE06-D3(BJ)": -0.03, "optB88-vdW": -0.14, "rev-vdW-DF2": 0.11, "ωB97M-V": -0.06}, "agreement": "The slab's 5 methods with dispersion disagree on the sign, and span 0.25 eV, or 227% of r²SCAN+rVV10's value."}], "states": [{"state": "the reaction's top", "energy_eV": 0.08, "lengths_Å": {"W137–O111": 1.91, "F138–Al73": 1.74, "W137–F138": 2.51, "O111–Al73": 3.94}, "height_of_its_W_above_the_undisturbed_layer's_highest_heavy_atom_Å": -1.3, "bonded_neighbours_Å": {"Al73": "F138 1.74, O57 1.85, O84 1.88, O78 1.89, O76 1.93", "O111": "C110 1.33, W137 1.91", "W137": "F140 1.84, F142 1.85, F141 1.85, F143 1.86, F139 1.86, F138 2.51, O111 1.91", "F138": "Al73 1.74, W137 2.51"}, "bader_charges_e": {"Al73": 2.6, "O111": -1.15, "W137": 3.46, "F138": -0.86}, "gap_eV": {"r²SCAN+rVV10": 1.62, "HSE06-D3(BJ)": 2.8}, "dipole_e_Å": -0.2}, {"state": "the products on the surface", "energy_eV": -0.11, "lengths_Å": {"W137–O111": 1.88, "F138–Al73": 1.7, "W137–F138": 3.3, "O111–Al73": 4.09}, "height_of_its_W_above_the_undisturbed_layer's_highest_heavy_atom_Å": -0.8, "bonded_neighbours_Å": {"Al73": "F138 1.70, O57 1.86, O84 1.89, O78 1.91, O76 1.94", "O111": "C110 1.35, W137 1.88", "W137": "F140 1.83, F141 1.84, F139 1.85, F143 1.85, F142 1.85, O111 1.88", "F138": "Al73 1.70"}, "bader_charges_e": {"Al73": 2.6, "O111": -1.12, "W137": 3.45, "F138": -0.88}, "gap_eV": {"r²SCAN+rVV10": 1.64, "HSE06-D3(BJ)": 2.76}, "dipole_e_Å": -0.11}], "notes_on_the_results": {"doubts": ["The search met a form of the layer that lies 0.39 eV below the one that it was given, and its energies count from that."]}}], "rates": {"celsius": [250, 400, 550], "gas_pressure_Pa": 10, "log10_collisions_with_a_site_per_second": [4.1, 4.1, 4.0], "the_whole_molecule": {"vibrations": "estimated", "entropy_of_adsorption_J_per_mol_K_at_400_C_and_1_bar": -146, "desorption": {"log10_prefactor_per_second_at_400_C": 15.5, "arrhenius_activation_energy_eV_at_400_C": {"r²SCAN+rVV10": 0.41, "optB88-vdW": 0.52, "HSE06-D3(BJ)": 0.44, "ωB97M-V": 0.42}, "log10_rate_constant_per_second": {"r²SCAN+rVV10": [11.5, 12.4, 13.0], "rev-vdW-DF2": ["at once", "at once", "at once"], "optB88-vdW": [10.5, 11.6, 12.3], "HSE06-D3(BJ)": [11.2, 12.2, 12.8], "ωB97M-V": [11.4, 12.4, 12.9]}}, "log10_share_of_sites_taken_if_it_did_not_react": {"r²SCAN+rVV10": [-7.4, -8.4, -8.9], "rev-vdW-DF2": [-9.1, -9.7, -10.0], "optB88-vdW": [-6.3, -7.5, -8.3], "HSE06-D3(BJ)": [-7.1, -8.1, -8.8], "ωB97M-V": [-7.3, -8.3, -8.9], "spread": [2.8, 2.2, 1.7]}}, "reactions": [{"equation": "O–H* + WF₆ → O–WF₅* + HF"}, {"equation": "WF₆ → WF₅* + F*"}, {"equation": "[C₂H₃O₂]* + WF₆ → F* + [C₂H₃O₂]WF₅*, where the inhibitor's group is in square brackets", "note": "By r²SCAN+rVV10 at 250 °C its product mostly falls back, so its rate rests on the assumed further step, and would be higher if that is quicker.", "vibrations": "estimated", "over_its_transition_state_from_the_bound_molecule": {"log10_prefactor_per_second_at_400_C": 11.0, "log10_rate_constant_per_second": {"r²SCAN+rVV10": [5.0, 6.3, 7.2], "rev-vdW-DF2": [4.3, 5.8, 6.7], "optB88-vdW": [4.0, 5.6, 6.6], "HSE06-D3(BJ)": [3.4, 5.1, 6.2], "ωB97M-V": [4.5, 6.0, 6.9], "spread": [1.6, 1.2, 1.0]}}, "log10_rate_per_site_per_second_if_it_were_the_only_reaction": {"r²SCAN+rVV10": [-13.2, -13.2, -13.2], "rev-vdW-DF2": [-15.4, -14.9, -14.6], "optB88-vdW": [-12.9, -13.0, -13.0], "HSE06-D3(BJ)": [-14.0, -13.8, -13.7], "ωB97M-V": [-13.7, -13.6, -13.5], "spread": [2.5, 1.9, 1.6]}}]}}, "run_times": ["annealing of the layer with the learned potential PET-MAD and D3(BJ), 2 runs (136 to 141 atoms): 583 to 832 s each on 16 vCPUs (AMD EPYC, Intel Xeon).", "search for the precursor's poses on the layer with the learned potential PET-MAD and D3(BJ), 2 runs (143 to 148 atoms): 737 to 1,014 s each on 16 vCPUs (AMD EPYC, Intel Xeon).", "search for the precursor's reaction in the layer with the learned potential PET-MAD and D3(BJ), 6 runs (143 to 148 atoms): 2,486 to 4,196 s each on 16 vCPUs (AMD EPYC, Intel Xeon).", "r²SCAN+rVV10 relaxation of a molecule in the DFT code, with the learned potential PET-MAD choosing the steps, 2 runs (2 to 7 atoms): 23 to 30 s each on 8 vCPUs (AMD EPYC).", "r²SCAN+rVV10 single point of a molecule in the DFT code, with a search for lower electronic states, 2 runs (2 to 7 atoms): 26 to 30 s each on 8 vCPUs (AMD EPYC).", "r²SCAN+rVV10 relaxation, with the learned potential PET-MAD choosing the steps, 24 runs (136 to 148 atoms): 23 to 229 s each on 16 vCPUs (AMD EPYC, Intel Xeon).", "anneals by molecular dynamics, and relaxations with a learned potential, and not DFT, 11 runs (143 to 148 atoms): 110 to 190 s each on one shared H100.", "r²SCAN+rVV10 single point, with a search for lower electronic states, 18 runs (136 to 148 atoms): 58 to 564 s each on 16 vCPUs (AMD EPYC, Intel Xeon).", "r²SCAN+rVV10 search for a saddle in the DFT code, with the learned potential PET-MAD choosing the steps, 9 runs (143 to 148 atoms): 68 to 503 s each on 16 vCPUs (AMD EPYC, Intel Xeon).", "rev-vdW-DF2 single point, with a search for lower electronic states, 2 runs (136 to 141 atoms): 61 to 109 s each on 16 vCPUs (AMD EPYC, Intel Xeon).", "optB88-vdW single point, with a search for lower electronic states, 2 runs (136 to 141 atoms): 53 to 78 s each on 16 vCPUs (AMD EPYC).", "HSE06-D3(BJ) single point, with a search for lower electronic states, 2 runs (136 to 141 atoms): 257 to 289 s each on 16 vCPUs (Intel Xeon).", "ωB97M-V single point, with a search for lower electronic states, 2 runs (136 to 141 atoms): 470 to 1,523 s each on 16 vCPUs (AMD EPYC, Intel Xeon).", "rev-vdW-DF2 single point of a molecule in the DFT code, with a search for lower electronic states, 2 runs (2 to 7 atoms): 18 to 32 s each on 8 vCPUs (AMD EPYC, Intel Xeon).", "optB88-vdW single point of a molecule in the DFT code, with a search for lower electronic states, 2 runs (2 to 7 atoms): 21 to 31 s each on 8 vCPUs (AMD EPYC, Intel Xeon).", "HSE06-D3(BJ) single point of a molecule in the DFT code, with a search for lower electronic states (7 atoms): 13 s on one H200.", "ωB97M-V single point of a molecule in the DFT code, with a search for lower electronic states (7 atoms): 12 s on one H200.", "HSE06-D3(BJ) single point of a molecule in the DFT code, with a search for lower electronic states (2 atoms): 21 s on 8 vCPUs (AMD EPYC).", "ωB97M-V single point of a molecule in the DFT code, with a search for lower electronic states (2 atoms): 140 s on 8 vCPUs (Intel Xeon).", "rev-vdW-DF2 single points on 7 structures in the DFT code, with a search for lower electronic states (148 atoms): 979 s on 16 vCPUs (Intel Xeon).", "optB88-vdW single points on 7 structures in the DFT code, with a search for lower electronic states (148 atoms): 846 s on 16 vCPUs (Intel Xeon).", "HSE06-D3(BJ) single points on 7 structures in the DFT code, with a search for lower electronic states (148 atoms): 4,117 s on 16 vCPUs (Intel Xeon).", "ωB97M-V single points on 7 structures in the DFT code, with a search for lower electronic states (148 atoms): 4,339 s on 16 vCPUs (AMD EPYC).", "r²SCAN+rVV10 held relaxation, with the learned potential PET-MAD choosing the steps, 2 runs (143 atoms): 63 to 211 s each on 16 vCPUs (Intel Xeon).", "rev-vdW-DF2 single points on 9 structures in the DFT code, with a search for lower electronic states (143 atoms): 342 s on 16 vCPUs (AMD EPYC).", "optB88-vdW single points on 9 structures in the DFT code, with a search for lower electronic states (143 atoms): 902 s on 16 vCPUs (AMD EPYC).", "HSE06-D3(BJ) single points on 9 structures in the DFT code, with a search for lower electronic states (143 atoms): 2,677 s on 16 vCPUs (Intel Xeon).", "ωB97M-V single points on 9 structures in the DFT code, with a search for lower electronic states (143 atoms): 12,570 s on 16 vCPUs (Intel Xeon)."]}